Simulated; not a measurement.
{"formula": "Ba2Ga3Si", "space_group": "Fmmm", "property": "Bader charges", "method": {"name": "r²SCAN, with Bader's analysis of the density", "program": "our DFT code", "known_error": "In our tests on over 100 crystals, our DFT code's and VASP's mean charges of an element differed by 0.01 e in the median, and by about 0.3 e at most, in perchlorates, where our DFT code's match a calculation with all the electrons."}, "notes": ["A Bader charge is not an oxidation state: in a salt it's usually smaller, and in an alloy it also counts how the atoms share the space.", "Our own script averages the atoms' charges, and gives any maximum of the density on a bond between two like atoms of a non-metal or metalloid to those atoms.", "Electrons between the atoms, as in an electride, count as an atom's unless the density has a maximum there."], "structure": {"cell": {"a": 8.672, "b": 10.271, "c": 15.012}, "sites": [["Ba", "8f", 0.25, 0.25, 0.25], ["Ba", "8h", 0, 0.2436, 0], ["Ga", "8i", 0, 0, 0.3325], ["Ga", "16n", 0.2496, 0, 0.084], ["Si", "8i", 0, 0, 0.1673]], "relaxed_in": "r²SCAN", "starting_structure": "a calculated one from the Open Quantum Materials Database"}, "values": {"mean_charges_e": {"Ba": 1.22, "Ga": -0.51, "Si": -0.91}, "mean_basin_volumes_Å3": {"Ba": 29.2, "Ga": 26.5, "Si": 29.3}}, "ground_state": {"method": "r²SCAN", "program": "our DFT code", "energy_above_hull_meV_per_atom": 0, "magnetic_order": "none"}, "run_times": {"this_property": ["Our DFT code, r²SCAN single point with Bader charges (12 atoms, 288 k-points): 14 s on 16 vCPUs (AMD EPYC)."]}}